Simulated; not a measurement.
{"formula": "Ca2AuGa7", "space_group": "P-4m2", "property": "optical response and colour of a metal", "method": {"name": "r²SCAN", "program": "dft", "known_error": "In our tests on 21 metals, its reflectance near 633 nm missed the measured one by 4 percentage points in the median, but by 19 to 28 in copper, TiN and AuAl₂, and in an earlier test by 38 in VN."}, "notes": ["The spectrum is that of independent particles, without local fields or spin–orbit coupling. The free electrons' damping isn't calculated, but taken as 0.1 eV. The transitions between bands are smeared by 0.1 eV, and their lifetimes, which would smooth peaks and dips, are left out.", "A reflectance is a flat surface's at normal incidence, and the colour is that of its mirror reflection in daylight. They and ε are means over polarisations. The film is free-standing and has that mean ε, and the sunlight is AM1.5G. The sphere is far smaller than the wavelength, and a value for a range is a mean over photon energy.", "The lowest plasmon is taken as the first energy at which ε₁ rises through zero with an ε₂ under 2, or under 5 if that zero is sharp. The strongest peak of energy loss can lie far higher. Over 8 eV ε₁ often grazes zero, so the plasmon can be many eV wide, and another zero could have counted. Its energy hasn't been tested against measurement."], "structure": {"cell": {"a": 4.258, "c": 10.882}, "sites": [["Ca", "2g", 0, 0.5, 0.2455], ["Au", "1a", 0, 0, 0], ["Ga", "1b", 0.5, 0.5, 0], ["Ga", "1c", 0.5, 0.5, 0.5], ["Ga", "1d", 0, 0, 0.5], ["Ga", "2g", 0, 0.5, 0.6364], ["Ga", "2g", 0, 0.5, 0.8625]], "relaxed_in": "r²SCAN", "starting_structure": "a calculated one from the Alexandria database"}, "values": {"unscreened_plasma_energy_of_free_electrons_eV": 5.0, "least_unscreened_plasma_energy_over_polarisations_eV": 2.48, "polarisation_of_plasmon_and_onset": "across c", "lowest_plasmon_eV": 13.3, "interband_onset_eV": null, "reflectance_percent": {"450 nm": 62, "550 nm": 60, "633 nm": 59, "650 nm": 59}, "permittivity_at_633_nm": {"ε1": 0.15, "ε2": 28}, "interband_ε2": {"0.5 eV": 31, "0.75 eV": 32, "1 eV": 25, "1.25 eV": 28, "1.5 eV": 24, "2 eV": 27, "3 eV": 18, "5 eV": 5.9}, "colour_CIELAB": {"L*": 82, "a*": -1, "b*": -2, "C*": 2}, "sunlight_absorbed_by_an_opaque_piece_percent": 37, "daylight_through_a_10_nm_film_percent": 15, "width_of_hyperbolic_range_eV": 0.0, "absorption_of_a_small_sphere_in_water_um2_per_um3": {"400 to 700 nm": 11, "700 to 1350 nm": 5.1}, "mean_interband_ε2_from_800_to_2500_nm": 27}, "ground_state": {"method": "r²SCAN", "program": "dft", "energy_above_hull_meV_per_atom": 24, "magnetic_order": "none"}, "notes_on_the_results": {"notes": ["The free electrons' plasma energy is 5.00 eV (5.9 across c and 2.5 along c). The plasmon is given for light polarised across c, where the crystal conducts best. That polarisation's ε₁ first rises through zero at 1.47 eV, but with an ε₂ of 16 that is too damped to count as a plasmon. The lowest zero that is sharp, or has little loss, is the plasmon at 13.30 eV.", "Up to 8 eV, the mean ε₂ of the transitions between bands has a local peak of 31 at 1.8 eV. For light polarised across c, the ε₂ of the transitions between bands is already over 1 at 0.3 eV, the lowest energy that is looked at, so no onset is given. A clear window, in which it stays under 1 just above the plasmon, is looked for only where the plasmon lies under 5 eV.", "At 633 nm, by axis, ε is 0.98 + 28i across c and −1.5 + 28i along c.", "Between 0.5 and 5 eV, a small sphere of it in water absorbs with its most prominent peak at 1.48 eV, where its cross-section for each volume is 7.4 μm² per μm³ and ε is 0.68 + 16i for the polarisation that absorbs most. By 5 eV that cross-section has risen further, to 85. The sphere's plasmon needs ε₁ near −3.5 and a small ε₂.", "From 0.39 eV to 1.46 eV, ε₁ is negative for one polarisation and positive for another, and that is the widest of several such stretches. But to count as hyperbolic it has to be larger in size than ε₂ in both, and no such range is 0.05 eV wide. Within that stretch it comes nearest at 0.63 eV, where ε is −75 + 42i across c and 33 + 34i along c.", "The remaining notes are on the crystal's structure and ground state.", "The crystal lies 24 meV per atom above another structure of this formula, one from the Materials Project in space group P4mm."]}, "run_times": {"this_property": ["r²SCAN single point with independent-particle optics (10 atoms, 294 k-points, 147-point k-mesh for the optics, 134 bands, k·p interpolation between the k-points): 88 s on 4 vCPUs (Intel Xeon)."]}}